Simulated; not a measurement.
{"material": "amorphous HfO₂", "defect": "In in place of Hf", "method": "These results are calculated by density functional theory, in the hybrid HSE06 unless a key names another functional. The film is modelled by 6 periodic cells, with no surface, which were chosen from 12 for a low energy and a wide gap. First the learned potential PET-MAD-S 1.6 quenched them from the melt at about 70 K/ps, with springs to keep hot anions from pairing. r²SCAN then aged each by keeping whichever of over 100 local disturbances lowered it, and r²SCAN+rVV10 relaxed it to zero stress. Plain r²SCAN then relaxed its atoms once more. Each site is a random Hf atom of a cell. The film only relaxes about the defect, and isn't melted or annealed with it, so an impurity that was there during growth may be bonded otherwise. Our plane-wave PAW DFT code relaxed each charge at fixed volume and spin, first in r²SCAN (500 eV) from distorted starts and from the neighbouring charges' structures, and then in HSE06 (450 eV) from the best of those, at Γ. Spin–orbit coupling and zero-point motion are left out. Charged cells have Kumagai and Oba's correction, and vertical levels that of Gake et al., both in our own code, with the film's dielectric constants from perturbation theory in r²SCAN, at Γ in one to three of its cells.", "known_error": "In our tests, mostly on vacancies, H and main-group guests in oxides and nitrides, a site's thermodynamic level in HSE06 moved by 0.05 eV in VASP at the same structures (root mean square), by 0.2 in a cell four times as large, and by 0.2 with 60% more starts, which moved a mean of six sites by 0.1. Most hardly moved, and a few by 1 eV or more. Those starts moved HSE06's vertical levels by 0.4 eV, and formation energies in both HSE06 and r²SCAN by 0.2, apart from two sites in Si₃N₄. Where we compared them, HSE06's gaps of such cells lay from about 1.5 eV under measured ones (SiO₂ and AlN) to about 1 over (Nb₂O₅), so whether a level near an edge is in a real film's gap isn't settled.", "check_against_measurements": "In HSE06, eleven vertical levels in amorphous oxides were 0.9 eV from measured absorption, photoemission and detrapping energies (root mean square), which misses our bar of 0.6, though an absorption also has the attraction that these leave out. The error in a change was 1.2 eV, against 2.1 for predicting none. HSE06's thermodynamic levels in two silicate glasses failed against redox potentials in melts: under 80% of pairs were in order, and changes were worse than predicting none. A melt compensates each charge and these cells don't, and the errors follow the defect's charge, by about 1 eV for each unit.", "definitions": "A level is the Fermi level at which two relaxed charges are equal in energy, whatever barrier lies between them. A vertical level keeps the atoms of its first charge, and has no attraction between electron and hole. Each method's edges are its own highest filled and lowest empty levels of the same cell with nothing added. They can be tail states, and they and the film's own traps can lie on the miscoordinated atoms that a fast quench leaves. U is the level at which a charge gains an electron less that at which it loses one. It is given only at sites where every carrier is on or beside the defect, and the spin on the In changes in both steps with no bond between anions made or broken, so its mean needn't be the difference of the mean levels. A carrier counts as spread if under about half of it lies in a sphere of 15 atoms' volume. So small a cell can't hold a shallow, hydrogen-like state. A state with no unpaired electron is spin-restricted. Each method has its own state of each charge, which is the lowest that it found, except that one with a spread carrier has to be 0.7 eV lower to count, and one with a carrier trapped elsewhere 0.5 eV. Charges that weren't tried can be lower, as the film itself can trap further carriers. A bond is any contact within 0.45 Å of the covalent radii's sum that no third atom bridges at over 80°. Formation energies have the Fermi level at the method's own valence edge, and exchange atoms with tetragonal In and hcp Hf. They leave out what the glass itself gained, where undoing the defect shows a gain. If the In held all the change, its formal valence would be the charge plus 4. An atom's spin or share is that in its Voronoi cell.", "charges_tried": ["0", "−1", "−2", "−3"], "site": "3 of 6", "place_angstrom": [3.73, 8.35, 4.34], "bonds_of_the_Hf_that_was_there_in_r2scan": "O at 2.01, O at 2.10, O at 2.13, O at 2.15, O at 2.21, O at 2.25, O at 2.29 Å", "the_host_cells_atoms_by_number_of_bonds_in_r2scan": {"Hf": {"5": 1, "6": 13, "7": 21, "8": 1}, "O": {"2": 1, "3": 49, "4": 21, "5": 1}}, "structure_before_relaxing_made_from_the_r2scan_host": {"lattice_angstrom": [[10.938, -0.028, -0.03], [-0.025, 11.198, -0.152], [-0.032, -0.155, 10.97]], "positions_angstrom": {"Hf1": [6.68, 6.66, 3.52], "Hf2": [5.98, 1.16, 1.39], "Hf3": [10.53, 9.28, 6.73], "Hf4": [8.79, 0.35, 9.76], "Hf5": [5.12, 8.15, 1.07], "Hf6": [5.06, 5.29, 9.14], "Hf7": [2.03, 9.23, 1.51], "Hf8": [10.78, 1.2, 7.3], "Hf9": [0.88, 11.02, 4.26], "Hf10": [2.1, 4.07, 8.31], "Hf11": [7.64, 8.37, 9.2], "Hf12": [6.44, 10.15, 6.79], "Hf13": [2.28, 2.23, 1.56], "Hf14": [10.41, 8.07, 0.11], "Hf15": [1.04, 5.84, 5.53], "Hf16": [5.57, 2.1, 8.78], "Hf17": [10.15, 6.3, 8.27], "Hf18": [4.31, 5.18, 5.21], "Hf19": [4.87, 4.41, 1.29], "Hf20": [6.79, 6.37, 6.71], "Hf21": [10.22, 4.42, 2.96], "Hf22": [9.7, 7.99, 3.35], "Hf23": [2.2, 5.89, 10.92], "Hf24": [1.15, -0.02, 10.28], "Hf25": [4.48, 10.11, 9.85], "Hf26": [7.17, 3.62, 3.73], "Hf27": [1.99, 2.65, 5.27], "Hf28": [8.8, 1.16, 4.87], "Hf29": [8.14, 5.59, 0.51], "Hf30": [3.17, 10.43, 6.83], "Hf31": [6.45, 10.24, 3.34], "Hf32": [9.12, 10.87, 1.59], "Hf33": [5.0, 1.33, 5.14], "Hf34": [8.44, 3.49, 8.12], "Hf35": [10.64, 3.07, 10.77], "O36": [4.13, 3.11, 4.81], "O37": [10.12, 0.3, 3.44], "O38": [2.72, 10.81, 8.86], "O39": [5.93, 8.7, 10.24], "O40": [3.45, 8.84, 10.97], "O41": [2.77, 8.72, 6.07], "O42": [6.44, 3.84, 8.11], "O43": [6.55, 6.6, 8.76], "O44": [6.88, 2.2, 5.1], "O45": [9.47, 10.98, 6.2], "O46": [2.85, 4.48, 1.15], "O47": [9.28, 4.02, 1.08], "O48": [10.67, 6.25, 3.95], "O49": [9.57, 6.83, 1.56], "O50": [7.49, 10.39, 8.51], "O51": [5.23, 0.78, 10.31], "O52": [7.72, 0.53, 11.42], "O53": [2.3, 9.81, 3.5], "O54": [0.19, 7.32, 6.65], "O55": [2.79, 6.46, 4.64], "O56": [10.61, 10.83, 8.56], "O57": [3.47, 7.97, 2.3], "O58": [5.57, 10.28, 1.34], "O59": [8.95, 9.64, -0.3], "O60": [5.37, 0.91, 7.2], "O61": [8.14, 7.46, 4.57], "O62": [7.1, 8.33, 7.02], "O63": [10.7, 9.17, 4.68], "O64": [1.09, 4.36, 10.06], "O65": [9.1, 3.02, 3.86], "O66": [0.47, 6.8, 9.77], "O67": [8.19, 9.33, 2.62], "O68": [4.89, 10.07, 5.2], "O69": [5.29, 7.09, 5.11], "O70": [1.27, 7.32, 1.15], "O71": [0.41, 4.92, 7.39], "O72": [1.51, 1.97, 10.61], "O73": [8.54, 5.43, 7.22], "O74": [4.37, 6.29, 0.14], "O75": [7.69, 0.67, 2.88], "O76": [10.01, 2.09, 9.04], "O77": [4.01, 3.38, 8.98], "O78": [9.32, 4.5, 9.63], "O79": [0.77, 4.07, 4.46], "O80": [5.13, 5.16, 3.13], "O81": [9.46, 8.28, 8.15], "O82": [4.26, 2.41, 1.27], "O83": [7.54, 1.86, 9.11], "O84": [6.68, 6.8, 1.4], "O85": [0.9, 9.48, -0.3], "O86": [7.26, 10.9, 5.1], "O87": [6.61, 5.03, 5.09], "O88": [9.15, 2.34, 6.62], "O89": [2.61, 4.49, 6.27], "O90": [5.66, 8.41, 3.12], "O91": [1.95, 1.58, 3.46], "O92": [3.05, 0.81, 5.67], "O93": [2.23, 11.33, 0.97], "O94": [5.2, 0.71, 3.31], "O95": [0.23, 1.56, 5.35], "O96": [3.02, 5.78, 8.99], "O97": [1.09, 10.68, 6.47], "O98": [4.92, 5.58, 7.08], "O99": [10.31, 0.84, 0.31], "O100": [0.56, 3.38, 1.78], "O101": [10.72, 9.29, 1.93], "O102": [6.3, 4.62, -0.23], "O103": [8.11, 5.24, 2.87], "O104": [4.79, 9.66, 7.92], "O105": [6.48, 3.09, 1.97], "O106": [8.74, 6.89, 10.13], "O107": [1.59, 2.31, 7.4], "In108": [3.73, 8.35, 4.34]}}, "gap_in_hse06_ev": 5.76, "gap_in_r2scan_ev": 4.62, "levels": [{"charges": "0/−1", "above_valence_edge_in_hse06_ev": 1.12, "below_conduction_edge_in_hse06_ev": 4.64, "above_valence_edge_in_r2scan_ev": 0.47, "notes_on_hse06": ["Here the spin changes on the atoms beside the In, and hardly on the In itself."]}, {"charges": "−1/−2", "above_valence_edge_in_hse06_ev": 4.75, "below_conduction_edge_in_hse06_ev": 1.01, "above_valence_edge_in_r2scan_ev": 3.88}, {"charges": "−2/−3", "above_valence_edge_in_hse06_ev": 3.61, "below_conduction_edge_in_hse06_ev": 2.15, "above_valence_edge_in_r2scan_ev": 2.84}, {"charges": "−1/−3", "above_valence_edge_in_hse06_ev": 4.18, "below_conduction_edge_in_hse06_ev": 1.58, "above_valence_edge_in_r2scan_ev": 3.36}], "vertical_levels": [{"from_charge": "0", "to_charge": "−1", "above_valence_edge_in_hse06_ev": 2.74, "below_conduction_edge_in_hse06_ev": 3.02}, {"from_charge": "−1", "to_charge": "0", "above_valence_edge_in_hse06_ev": -0.03, "below_conduction_edge_in_hse06_ev": 5.78, "notes_on_hse06": ["Here it lies within the valence band."]}, {"from_charge": "−2", "to_charge": "−1", "above_valence_edge_in_hse06_ev": 2.3, "below_conduction_edge_in_hse06_ev": 3.46}, {"from_charge": "−2", "to_charge": "−3", "above_valence_edge_in_hse06_ev": 4.82, "below_conduction_edge_in_hse06_ev": 0.93}, {"from_charge": "−3", "to_charge": "−2", "above_valence_edge_in_hse06_ev": 2.37, "below_conduction_edge_in_hse06_ev": 3.39}], "u_by_charge_in_hse06_ev": {"−2": -1.14}, "states_in_hse06": [{"charge": "0", "unpaired_electrons": 1, "carriers": "on or beside the defect", "lowest_of_the_charges_tried_at_fermi_levels": "below 1.12 eV", "formation_energy_in_r2scan_ev": 7.83, "bonds_of_the_added_In": "O at 2.12, O at 2.18, O at 2.21, O at 2.22, O at 2.23, O at 2.33, O at 2.37 Å", "atoms_with_most_spin": [{"atom": "O41", "spin": 0.9, "from_the_added_atom_angstrom": 2.2, "bonds": "Hf at 2.05, In at 2.23 Å"}], "unpaired_electrons_tried_in_either_method": [1], "starts": {"HSE06": 3, "r²SCAN": 11}, "largest_force_ev_per_angstrom": 0.015, "relaxed_positions_of_atoms_that_moved_over_0.15_angstrom": {"Hf30": [3.22, 10.6, 6.92], "O41": [2.82, 8.67, 6.35], "O97": [1.21, 10.53, 6.41]}}, {"charge": "−1", "unpaired_electrons": 0, "lowest_of_the_charges_tried_at_fermi_levels": "above 1.12 eV and below 4.18 eV", "formation_energy_in_r2scan_ev": 8.3, "correction_included_in_hse06_ev": 0.21, "bonds_of_the_added_In": "O at 2.06, O at 2.11, O at 2.19, O at 2.24, O at 2.30, O at 2.40, O at 2.46 Å", "unpaired_electrons_tried_in_either_method": [0], "starts": {"HSE06": 2, "r²SCAN": 14}, "largest_force_ev_per_angstrom": 0.039, "relaxed_positions_of_atoms_that_moved_over_0.15_angstrom": {"O68": [4.9, 10.21, 5.28]}}, {"charge": "−2", "unpaired_electrons": 1, "carriers": "on or beside the defect", "formation_energy_in_r2scan_ev": 12.18, "correction_included_in_hse06_ev": 0.56, "bonds_of_the_added_In": "O at 2.15, O at 2.22, O at 2.23, O at 2.25, O at 2.43, Hf at 3.37 Å", "atoms_with_most_spin": [{"atom": "In108", "spin": 0.44}, {"atom": "Hf30", "spin": 0.12, "from_the_added_atom_angstrom": 3.4, "bonds": "O at 1.95, O at 2.00, O at 2.03, O at 2.11, O at 2.23, In at 3.37 Å"}, {"atom": "O53", "spin": 0.1, "from_the_added_atom_angstrom": 2.3, "bonds": "Hf at 1.96, Hf at 2.08, In at 2.25 Å"}], "other_minima": [{"uncorrected_energy_over_this_in_hse06_ev": 0.06, "unpaired_electrons": 1}], "unpaired_electrons_tried_in_either_method": [1], "starts": {"HSE06": 2, "r²SCAN": 17}, "largest_force_ev_per_angstrom": 0.048, "relaxed_positions_of_atoms_that_moved_over_0.15_angstrom": {"Hf3": [10.89, 9.07, 6.94], "Hf4": [8.82, 0.25, 9.61], "Hf9": [0.75, 10.96, 4.15], "Hf12": [6.87, 10.4, 6.78], "Hf25": [4.83, 10.11, 9.69], "Hf28": [8.86, 1.34, 4.65], "Hf30": [2.97, 10.34, 7.06], "Hf31": [6.6, 10.3, 3.42], "O37": [10.14, 0.41, 3.23], "O38": [2.92, 11.0, 8.95], "O39": [5.92, 8.46, 10.22], "O40": [3.61, 9.15, 11.02], "O41": [1.84, 8.79, 7.4], "O44": [6.88, 2.15, 4.94], "O45": [8.86, 11.04, 7.32], "O50": [7.03, 10.35, 8.91], "O54": [-0.07, 7.11, 6.57], "O55": [2.73, 6.45, 4.83], "O56": [10.91, 10.83, 8.58], "O58": [5.83, 10.28, 1.31], "O60": [5.71, 1.05, 7.17], "O62": [7.23, 8.44, 7.07], "O63": [10.59, 9.22, 4.81], "O65": [9.02, 3.17, 3.77], "O68": [5.47, 10.4, 5.19], "O81": [9.6, 8.24, 8.32], "O86": [7.92, 10.77, 5.0], "O92": [3.17, 0.8, 5.93], "O93": [2.1, 11.37, 1.12], "O95": [0.0, 1.5, 5.29], "O97": [0.95, 10.83, 6.26], "O104": [4.79, 9.72, 7.72]}}, {"charge": "−3", "unpaired_electrons": 0, "carriers": "on or beside the defect", "lowest_of_the_charges_tried_at_fermi_levels": "above 4.18 eV", "formation_energy_in_r2scan_ev": 15.02, "correction_included_in_hse06_ev": 1.11, "bonds_of_the_added_In": "O at 2.28, O at 2.32, O at 2.36, O at 2.42, Hf at 3.06 Å", "unpaired_electrons_tried_in_either_method": [0, 2], "starts": {"HSE06": 1, "r²SCAN": 33}, "largest_force_ev_per_angstrom": 0.031, "relaxed_positions_of_atoms_that_moved_over_0.15_angstrom": {"Hf3": [10.88, 9.05, 6.96], "Hf4": [8.83, 0.24, 9.61], "Hf5": [5.15, 8.28, 1.15], "Hf9": [0.72, 10.92, 4.16], "Hf12": [6.89, 10.39, 6.78], "Hf15": [0.99, 5.67, 5.57], "Hf17": [10.11, 6.17, 8.34], "Hf24": [1.32, -0.01, 10.27], "Hf25": [4.83, 10.1, 9.67], "Hf28": [8.86, 1.32, 4.64], "Hf30": [2.98, 10.25, 6.99], "Hf31": [6.61, 10.29, 3.42], "O37": [10.14, 0.41, 3.22], "O38": [2.96, 10.99, 8.93], "O39": [5.94, 8.47, 10.25], "O40": [3.62, 9.13, 11.0], "O41": [1.79, 8.8, 7.54], "O44": [6.89, 2.12, 4.94], "O45": [8.86, 11.05, 7.32], "O50": [7.03, 10.34, 8.91], "O53": [2.15, 9.98, 3.33], "O54": [-0.04, 7.09, 6.58], "O55": [2.71, 6.33, 4.78], "O56": [10.88, 10.83, 8.58], "O58": [5.82, 10.28, 1.33], "O60": [5.72, 1.05, 7.18], "O62": [7.24, 8.42, 7.07], "O65": [9.03, 3.15, 3.77], "O68": [5.54, 10.44, 5.19], "O81": [9.6, 8.23, 8.33], "O86": [7.98, 10.73, 4.99], "O89": [2.59, 4.35, 6.35], "O90": [5.82, 8.48, 3.14], "O92": [3.16, 0.77, 5.91], "O95": [0.0, 1.48, 5.29], "O97": [0.94, 10.79, 6.27], "O104": [4.81, 9.69, 7.71], "In108": [3.58, 8.47, 4.56]}}]}